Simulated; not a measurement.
{"formula": "Ca(HF2)F", "space_group": "Cmce", "property": "refractive index and optical absorption", "method": {"name": "r²SCAN by independent particles, moved to HSE06's gap, without excitons, local fields, phonons or spin–orbit coupling", "program": "dft", "known_error": "In our tests on 54 crystals with direct gaps over 1.2 eV, it missed the refractive index measured below the gap by 3% on average, while Abbe numbers were about a quarter too high, and absorption near the edge was often only half the measured."}, "notes": ["The onsets rest on HSE06's gap, which is too narrow in such halides, and leave out excitons, which lower a real edge and so take back part of that error. In our tests on five, that gap lay from 1.5 eV under the measured edge of absorption to 0.3 above it.", "The remaining notes are on the crystal's structure and ground state.", "The gap of a halide in r²SCAN is typically 25 to 35% too narrow, by our tests."], "caution": "The crystal's structure or ground state is in some doubt; see the notes after the results.", "values": {"refractive_index_at_long_wavelengths": 1.45, "electronic_permittivity": 2.1, "refractive_index_at_589_nm": 1.46, "refractive_index_at_589_nm_by_polarisation": {"along a": 1.42, "along b": 1.49, "along c": 1.46}, "birefringence_at_long_wavelengths": 0.072, "birefringence_at_589_nm": 0.074, "abbe_number": 110, "onset_of_direct_absorption_at_1_per_μm_eV": 9.95, "onset_above_band_gap_eV": 0.06, "onset_of_direct_absorption_at_10_per_μm_eV": 10.79, "direct_absorption_at_589_nm_per_μm": 0, "efficiency_of_an_ideal_solar_cell_0.5_μm_thick_by_direct_absorption_percent": 0.0}, "structure": {"cell": {"a": 7.407, "b": 8.372, "c": 6.835}, "sites": [["Ca", "8f", 0, 0.1808, 0.141], ["H", "8d", 0.3238, 0, 0], ["F", "8f", 0, 0.0932, 0.8276], ["F", "16g", 0.1791, 0.1238, 0.4323]], "relaxed_in": "r²SCAN", "starting_structure": "a calculated one from the Alexandria database"}, "ground_state": {"method": "r²SCAN", "program": "dft", "energy_above_hull_meV_per_atom": 20, "magnetic_order": "none"}, "notes_on_the_results": {"notes": ["Every transition is moved up by 1.41 eV, which makes the least direct gap 9.89 eV, as in HSE06. That is also its band gap.", "The transition across r²SCAN's least direct gap, at Γ, is allowed: its Kane energy 2|p|²/m is 2.19 eV, as a mean over polarisations (6.6 along a, 0.00 along b and 0.00 along c). Another strong transition lies only 0.15 eV higher, and isn't counted.", "Some polarisation reaches 1 per μm at 9.90 eV, and at 10.07 eV all of them do, a spread of 0.18 eV. By axis, it is first reached at 9.90 eV along a, 10.07 eV along b and 10.02 eV along c.", "Up to 17 eV, the mean ε₂, smoothed by 0.1 eV, has a peak of 4.2 at 12.9 eV.", "The remaining notes are on the crystal's structure and ground state.", "The crystal's relaxation moved far from the starting structure.", "The crystal's relaxation began in space group P2_1/c with 20 atoms in the primitive cell, and ended within 0.03 Å of the higher symmetry of space group Cmce."]}, "run_times": {"this_property": ["HSE06 single point with band energies (20 atoms, 36 k-points, bands at 6 k-points): 12 s on 16 vCPUs (AMD EPYC).", "r²SCAN single point with independent-particle optics (20 atoms, 90 k-points, 145 bands, k·p interpolation between the k-points): 56 s on 4 vCPUs (AMD EPYC).", "r²SCAN single point with independent-particle optics (20 atoms, 90 k-points, 1 k-point for the optics, 62 empty bands): 16 s on 4 vCPUs (AMD EPYC).", "Together these used 8.0 vCPU-minutes."]}}